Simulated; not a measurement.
{"formula": "VIr3Al2", "space_group": "P4/mmm", "property": "electric field gradients and quadrupole couplings", "method": {"name": "r²SCAN", "program": "dft", "known_error": "These runs use the DFT code's usual PAW data, as the ground state did."}, "notes": ["The gradients are for atoms at rest. Vzz is the tensor's principal value of largest size. A coupling is the size of eQVzz/h, for the isotope's tabulated quadrupole moment Q (Stone, IAEA, INDC(NDS)-0833, 2021). A site's number counts its element's sites in the structure's order.", "Spin–orbit coupling is left out, which can move the gradients at and beside Ir. In our tests it moved some heavy elements' by next to nothing, and Bi's in Bi₂Se₃ by over half.", "The gradients are those of the magnetic state, whose order, uneven filling of the orbitals or slight distortion can give a site a gradient or an asymmetry that the structure's symmetry forbids. Where it makes a site's atoms differ, the largest is given. An NQR line leaves out the hyperfine field of that order, which would split it.", "The remaining notes are on the crystal's structure and ground state.", "r²SCAN can give a metal moments that are too large, or that the real one lacks, and can choose the wrong order."], "caution": "Some of these results are doubtful; see the notes after them.", "values": {"sites": {"V": {"Vzz_1e21_V_per_m2": 0.78, "asymmetry": 0.29, "isotope": "51V", "quadrupole_coupling_size_MHz": 0.984, "highest_NQR_line_MHz": 0.209}, "Ir1": {"Vzz_1e21_V_per_m2": 17.3, "asymmetry": 0.0, "Vzz_axis": "along c", "isotope": "191Ir", "quadrupole_coupling_size_MHz": 342, "highest_NQR_line_MHz": 171}, "Ir2": {"Vzz_1e21_V_per_m2": 10.6, "asymmetry": 0.01, "Vzz_axis": "along c", "isotope": "191Ir", "quadrupole_coupling_size_MHz": 210, "highest_NQR_line_MHz": 105}, "Al": {"Vzz_1e21_V_per_m2": -0.27, "asymmetry": 0.02, "isotope": "27Al", "quadrupole_coupling_size_MHz": 0.941, "highest_NQR_line_MHz": 0.282}}}, "structure": {"cell": {"a": 2.881, "c": 9.807}, "sites": [["V", "1a", 0, 0, 0], ["Ir", "1d", 0.5, 0.5, 0.5], ["Ir", "2h", 0.5, 0.5, 0.1783], ["Al", "2g", 0, 0, 0.3391]], "relaxed_in": "r²SCAN", "starting_structure": "a calculated one from the Alexandria database"}, "ground_state": {"method": "r²SCAN", "program": "dft", "energy_above_hull_meV_per_atom": 16, "magnetic_order": "antiferromagnetic"}, "notes_on_the_results": {"notes": ["By Löwdin's projections in the DFT code, Ir1's d orbitals hold 8.21 electrons, and dxy + dx²−y² − (dxz + dyz)/2 − dz² is −0.02, with z along the axis of Vzz; Ir2's d orbitals hold 8.08 electrons, and dxy + dx²−y² − (dxz + dyz)/2 − dz² is −0.07, with z along the axis of Vzz. These counts move charge from anions to cations, so they compare only between sites with like neighbours, and to about 0.03 electron. A positive imbalance makes Vzz more positive, but uneven p orbitals, which aren't counted, often outweigh it.", "The gradient at Ir1 and Ir2 is less sure than the known error says.", "At V and Al, a coarser mesh of k-points may change the gradient by up to a quarter, or by 0.04 × 10²¹ V/m² where it is small.", "The remaining notes are on the crystal's structure and ground state.", "In its magnetic order, a distortion shifts atoms by up to 0.04 Å, which is averaged out in the structure that is given."]}, "run_times": {"this_property": ["r²SCAN single point with electric field gradients (24 atoms, 576 k-points, spin-polarised): 4.4 min on 16 vCPUs (Intel Xeon).", "r²SCAN single point with electric field gradients on a coarser k-mesh as a check (24 atoms, 280 k-points, spin-polarised): 92 s on 16 vCPUs (Intel Xeon).", "r²SCAN single point (24 atoms, 280 k-points, spin-polarised): 58 s on 16 vCPUs (AMD EPYC).", "Together these used 1.8 vCPU-hours."]}}